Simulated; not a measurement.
{"formula": "MgRhAuIn", "space_group": "P4mm", "property": "Bader charges", "method": {"name": "r²SCAN, with Bader's analysis of the density", "program": "our DFT code", "known_error": "In our tests on over 100 crystals, our DFT code's and VASP's mean charges of an element differed by 0.01 e in the median, and by about 0.3 e at most, in perchlorates, where our DFT code's match a calculation with all the electrons."}, "notes": ["A Bader charge is not an oxidation state: in a salt it's usually smaller, and in an alloy it also counts how the atoms share the space.", "Our own script averages the atoms' charges, and gives any maximum of the density on a bond between two like atoms of a non-metal or metalloid to those atoms.", "Electrons between the atoms, as in an electride, count as an atom's unless the density has a maximum there.", "The values leave out spin–orbit coupling."], "structure": {"cell": {"a": 3.242, "c": 6.483}, "sites": [["Mg", "1a", 0, 0, 0], ["Rh", "1b", 0.5, 0.5, 0.2333], ["Au", "1b", 0.5, 0.5, 0.7515], ["In", "1a", 0, 0, 0.4662]], "relaxed_in": "r²SCAN", "starting_structure": "a calculated one from the Alexandria database"}, "values": {"mean_charges_e": {"Mg": 1.62, "Rh": -1.15, "Au": -1.12, "In": 0.66}, "mean_basin_volumes_Å3": {"Mg": 5.4, "Rh": 22.0, "Au": 24.8, "In": 16.0}}, "ground_state": {"method": "r²SCAN", "program": "our DFT code", "energy_above_hull_meV_per_atom": 92, "magnetic_order": "none"}, "run_times": {"this_property": ["Our DFT code, r²SCAN single point with Bader charges (4 atoms, 3,072 k-points): 28 s on 4 vCPUs (AMD EPYC)."]}}